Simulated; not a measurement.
{"formula": "TaPt6In", "space_group": "P4/mmm", "property": "orbital make-up of the electronic states", "method": {"name": "r²SCAN, with Löwdin's projections of the states", "program": "our DFT code", "known_error": "In our tests on 61 crystals, our DFT code and VASP agreed within 0.05 eV on a centre and 1 point on a share nine times in ten, but another choice of orbitals often changes a share by 10 to 60% of itself, and typically moves a centre by 0.1 eV, or by 0.3 for an early metal's d and 0.7 for a metal's p."}, "notes": ["Our DFT code projects the states on free atoms' orbitals, made orthogonal by Löwdin's method, and our own script averages over energy, so counts and shares are approximate.", "A shell's centre is the mean energy of the middle 80% of its filled states, over all its element's atoms, and its marks are the means around their 10% and 90% points. Its count includes its share of the bonds, so a formally empty shell has one too.", "Energies are from the Fermi level, and states are counted down to −12 eV, or −17 for Ta 5d, In 5s and In 5p. A shell may have gaps between its marks, so its centre is a mean and needn't be a level. Weight in a distant band can pull a mark far out, and the centre too.", "Densities of states are of both spins, and are converged to about 5%, except beside narrow peaks and in dips. Those at the Fermi level are averaged over about 0.1 eV, so beside a steep edge they take in its tail.", "The rest of the states lies in shells that aren't named, such as most elements' outer s, or in no orbital, as between the atoms. Most metals' empty p shells aren't projected on, so their neighbours' counts and shares take in part of that weight.", "These states are calculated without spin–orbit coupling, which would split In 5p, Pt 5d and Ta 5d."], "structure": {"cell": {"a": 3.994, "c": 7.979}, "sites": [["Ta", "1a", 0, 0, 0], ["Pt", "1c", 0.5, 0.5, 0], ["Pt", "1d", 0.5, 0.5, 0.5], ["Pt", "4i", 0, 0.5, 0.2382], ["In", "1b", 0, 0, 0.5]], "relaxed_in": "r²SCAN", "starting_structure": "a calculated one from the Alexandria database"}, "values": {"filled_shells": {"Ta 5d": {"electrons_per_atom": 3.7, "centre_eV": -4.39, "lower_mark_eV": -6.9, "upper_mark_eV": -1.6}, "Pt 5d": {"electrons_per_atom": 9.0, "centre_eV": -3.82, "lower_mark_eV": -6.4, "upper_mark_eV": -1.4}, "In 5s": {"electrons_per_atom": 1.2, "centre_eV": -6.69, "lower_mark_eV": -9.5, "upper_mark_eV": -1.6}, "In 5p": {"electrons_per_atom": 2.1, "centre_eV": -4.95, "lower_mark_eV": -8.0, "upper_mark_eV": -1.7}}, "states_at_the_fermi_level_per_eV_per_atom": 0.14, "mean_states_per_eV_per_atom_in_ranges_from_the_fermi_level": {"−1.5 to 0 eV": 0.57, "−0.3 to 0 eV": 0.27, "0 to 0.3 eV": 0.087, "0 to 1.5 eV": 0.6}, "shares_at_the_fermi_level_percent": {"Pt 5d": 84, "In 5p": 8, "Ta 5d": 3, "In 5s": 1, "the rest": 5}, "states_at_the_fermi_level_per_eV_per_atom_of_its_element": {"Ta 5d": 0.03, "Pt 5d": 0.16, "In 5s": 0.007, "In 5p": 0.085}}, "ground_state": {"method": "r²SCAN", "program": "our DFT code", "energy_above_hull_meV_per_atom": 0, "magnetic_order": "none"}, "notes_on_the_results": {"notes": ["Within 1.5 eV of the Fermi level the density of states, per eV and atom and averaged over about 0.1 eV, is highest (1.07) at +1.10 eV. Within 1.5 eV of the Fermi level it is lowest (0.082) at +0.15 eV."]}, "run_times": {"this_property": ["Our DFT code, r²SCAN single point with density of states (8 atoms, 405 k-points, 2,601-point k-mesh for the density of states): 14 s on 16 vCPUs (AMD EPYC)."]}}